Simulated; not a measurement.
{"material": "amorphous SiO₂/largely crystalline HfO₂ with an oxide layer of 75% V and 25% Ge", "family": "dipole layers between amorphous silica and largely crystalline hafnia", "design": {"dopant": "Ge", "codopant": "V", "share": 75}, "added_cations_1e14_per_cm2": {"Ge": 1.81, "V": 5.44}, "method": "Learned potentials made this structure. NEP89 quenched the two films, and PET-MAD relaxed them, and then, with every mass set to 25 u, melted the middle of the stack at 5000 K, held it at 3200 K for 4.5 ps, cooled it to 1400 K in 9 ps and then to 100 K, and relaxed it. r²SCAN at 500 eV (PAW, Γ point, dipole correction) then relaxed it for up to 12 steps, towards 0.12 eV/Å. Atoms tagged 0 stayed where the potentials put them, and those tagged 2 moved as one body. The undoped stacks' and crystalline oxides' values were calculated beforehand in the DFT code, with the same PAW files. A threshold shift is the vacuum step of a blank, which is the same stack with a layer of HfO₂, less this stack's.", "check_against_measurements": "This method missed its check: for six elements, differences between mean shifts were 0.32 V off, where 0.25 was allowed and predicting no change gives 0.44. That supports a large change's direction, and not its size. The other quantities are unchecked. No measured shift was compared for Ge. No measured shift was compared for V.", "limits": "There is no silicon channel, gate metal or fixed charge, and the layer was put at the interface by hand. The potentials have no explicit long-range electrostatics. PET-MAD's energies favour large dipoles more than r²SCAN's do, so it probably exaggerates differences between layers. The slab's free faces can set its gap. The melt's height is fixed by an assumed volume for each oxide, which the added thickness mostly repeats.", "note": "This is one small glass. Its step scatters from glass to glass by 0.6 to 1.2 V, depending on the layer, so only the mean of many is a prediction. A state's shares are as the DFT code divides it among the atoms, and another division would give other shares.", "zero_of_the_shifts": "The blank only adds HfO₂ to HfO₂, which should shift nothing, yet its vacuum step lies 0.26 ± 0.05 V from that of the stack with no layer, for an unknown cause. So the zero of these shifts is unsure by about that much, and those from the blank were mostly more negative than the measured ones.", "threshold_shift_of_all_cells_V": {"mean": -0.283, "standard_error": 0.065, "cells": 126, "mean_from_the_stack_with_no_layer": -0.012}, "r2SCAN": {"vacuum_step_hafnia_less_silica_eV": -0.088, "slab_gap_eV": 1.413, "highest_filled_state_shares": {"O": 0.94, "Si": 0.0, "Hf": 0.05, "V": 0.0, "Ge": 0.0}, "lowest_empty_state_shares": {"O": 0.25, "Si": 0.0, "Hf": 0.01, "V": 0.73, "Ge": 0.0}, "threshold_shift_V": -0.91, "largest_force_left_eV_per_angstrom": 0.064, "dopants": {"Ge": {"effective_coordination_number": 3.99, "oxygen_bond_angstrom": 1.758, "share_of_its_oxygens_on_Si": 0.38, "share_of_its_oxygens_on_Hf": 0.38}, "V": {"effective_coordination_number": 4.04, "oxygen_bond_angstrom": 1.725, "share_of_its_oxygens_on_Si": 0.05, "share_of_its_oxygens_on_Hf": 0.62}}, "Si_O_Si_bridges": 45, "oxygens_on_one_Si": 6, "O_O_bonds": 0}, "structure_from_the_learned_potentials": {"cell_angstrom": [10.5, 10.5, 30.0], "elements": "O O Si Si Si Si O Si O O O Si O O O O O O O O Si Si Si Si O O O O O O O Si O O O O O O Si O Si O O O Si Si Si Si O O Si Si Si O O O Si O O O O O O Si Si Si O O O O O O Hf O O O Hf O Hf O O Hf Hf O Hf O O O O Hf O Hf Hf O O O O O O O O O O O O O O O O Hf O O Hf Hf O Hf O O O O Hf Hf Hf O Hf Hf Hf Hf O O O O O O Hf O O O O Hf Hf O O Hf O O V O Ge O V O O Ge O O O O O O V O V V O O O O O O V", "tags": "010000111110011101010010010000100010011011011011111011111011000100110000112111222221222122211122112221212111111212222112121212211211222112112121111111111111111111111111111", "positions_angstrom": [[1.488, 1.186, 7.043], [3.665, 1.533, 9.92], [5.208, 3.607, 6.387], [2.001, 6.512, 8.608], [0.108, 1.765, 7.737], [2.524, 10.424, 6.817], [0.195, 0.608, 12.016], [7.272, 3.918, 11.397], [4.135, 3.244, 11.964], [3.604, 0.643, 12.356], [4.428, 6.208, 12.434], [10.142, 4.735, 8.037], [2.964, 9.984, 8.336], [8.534, 7.482, 10.177], [4.55, 9.602, 10.398], [7.745, 2.458, 11.953], [0.076, 7.246, 5.243], [6.456, 1.689, 14.164], [6.92, 10.474, 6.255], [6.151, 0.219, 12.037], [5.449, 0.636, 6.589], [6.545, 5.991, 6.528], [4.641, 4.781, 11.769], [3.738, 6.014, 6.252], [5.057, 3.62, 8.003], [6.826, 3.846, 9.867], [7.717, 6.801, 5.773], [5.443, 2.107, 5.91], [2.614, 6.814, 5.419], [1.752, 9.341, 5.885], [2.28, 7.067, 10.084], [5.653, 4.68, 9.066], [9.348, 0.839, 7.228], [1.266, 7.563, 7.612], [8.55, 10.434, 10.687], [9.539, 5.99, 7.217], [3.376, 6.123, 7.837], [2.224, 7.521, 12.718], [1.519, 3.778, 12.522], [9.103, 8.836, 6.358], [4.704, 10.006, 11.975], [0.065, 1.554, 9.393], [10.342, 3.314, 7.257], [8.376, 0.19, 13.407], [3.766, 7.372, 13.3], [9.23, 7.217, 6.172], [3.319, 1.955, 11.444], [7.201, 1.14, 12.803], [4.61, 5.144, 10.174], [9.284, 4.907, 9.438], [10.151, 0.387, 10.495], [4.172, 0.146, 9.214], [1.688, 6.579, 11.51], [10.48, 4.089, 12.331], [2.252, 5.069, 11.816], [0.075, 6.559, 11.359], [9.235, 6.044, 10.61], [7.96, 9.428, 8.452], [9.464, 2.498, 14.127], [10.435, 9.41, 9.758], [6.523, 4.466, 5.961], [3.907, 4.44, 5.824], [3.986, 0.092, 6.07], [8.802, 9.054, 9.778], [1.427, 7.761, 5.995], [8.323, 10.082, 7.026], [4.55, 8.764, 12.979], [2.419, 4.715, 16.731], [5.176, 6.732, 6.062], [1.083, 5.178, 8.648], [6.45, 5.825, 8.179], [5.37, 0.556, 8.209], [5.712, 4.623, 19.318], [8.532, 4.483, 17.079], [7.408, 4.341, 22.934], [2.247, 7.461, 16.679], [7.177, 1.759, 20.558], [1.491, 9.859, 17.074], [7.409, 8.122, 24.313], [0.413, 6.876, 22.732], [3.908, 4.347, 22.944], [5.659, 5.458, 23.218], [3.907, 8.125, 24.319], [8.972, 8.019, 20.57], [5.659, 0.214, 23.226], [0.409, 4.346, 22.944], [9.158, 1.576, 24.706], [2.647, 0.148, 21.095], [2.158, 1.581, 24.713], [3.908, 2.877, 24.337], [5.659, 1.578, 24.704], [0.331, 7.045, 20.604], [7.083, 7.152, 20.554], [1.677, 5.294, 20.94], [2.159, 9.273, 24.75], [2.158, 4.026, 24.757], [3.873, 3.219, 18.584], [7.477, 8.769, 18.567], [9.155, 4.021, 24.755], [0.411, 9.6, 22.934], [3.901, 1.628, 22.75], [5.398, 1.815, 16.632], [2.157, 6.831, 24.697], [2.145, 2.921, 20.464], [7.407, 1.624, 22.748], [3.949, 5.71, 18.72], [4.054, 0.661, 18.796], [5.53, 8.27, 20.651], [7.508, 5.064, 14.732], [9.219, 4.373, 13.811], [5.881, 5.542, 21.09], [3.896, 6.876, 22.733], [3.913, 6.27, 16.683], [0.41, 8.123, 24.318], [5.661, 9.269, 24.745], [2.159, 0.219, 23.231], [7.409, 9.596, 22.927], [0.362, 2.712, 16.444], [3.186, 8.632, 18.849], [3.907, 9.6, 22.934], [9.09, 9.828, 19.452], [0.408, 2.876, 24.338], [3.829, 1.776, 20.669], [9.16, 6.826, 24.686], [0.208, 3.587, 20.948], [9.158, 5.457, 23.218], [2.158, 5.463, 23.222], [3.648, 8.864, 20.87], [8.899, 0.227, 21.138], [5.662, 4.023, 24.756], [9.106, 2.641, 20.358], [7.835, 0.86, 18.875], [5.657, 6.829, 24.684], [0.41, 1.628, 22.751], [7.408, 2.874, 24.334], [1.248, 6.542, 18.791], [9.532, 5.363, 21.111], [9.157, 9.267, 24.743], [0.275, 3.863, 18.883], [9.039, 2.745, 18.233], [9.16, 0.213, 23.227], [5.575, 0.488, 21.121], [7.407, 6.87, 22.73], [2.206, 4.664, 19.049], [1.817, 2.476, 11.617], [7.164, 3.251, 18.902], [6.757, 1.154, 15.808], [0.016, 5.136, 15.031], [1.232, 4.012, 15.635], [6.128, 4.472, 12.341], [7.35, 5.418, 16.387], [8.353, 5.166, 11.723], [3.952, 6.89, 14.806], [9.956, 0.919, 13.588], [2.556, 1.592, 16.673], [7.72, 7.206, 16.297], [8.074, 1.894, 16.388], [5.696, 5.033, 16.772], [7.004, 6.091, 18.859], [0.314, 0.297, 14.969], [1.764, 8.221, 18.112], [10.158, 0.832, 17.938], [0.815, 0.804, 16.617], [6.781, 8.432, 17.067], [0.334, 8.825, 19.059], [1.997, 7.957, 21.149], [5.227, 7.872, 17.159], [5.464, 2.993, 20.68], [6.8, 9.92, 16.063], [1.991, 3.543, 14.08], [3.944, 1.8, 17.614]]}, "structure_after_r2SCAN": {"cell_angstrom": [10.5, 10.5, 30.0], "elements": "O O Si Si Si Si O Si O O O Si O O O O O O O O Si Si Si Si O O O O O O O Si O O O O O O Si O Si O O O Si Si Si Si O O Si Si Si O O O Si O O O O O O Si Si Si O O O O O O Hf O O O Hf O Hf O O Hf Hf O Hf O O O O Hf O Hf Hf O O O O O O O O O O O O O O O O Hf O O Hf Hf O Hf O O O O Hf Hf Hf O Hf Hf Hf Hf O O O O O O Hf O O O O Hf Hf O O Hf O O V O Ge O V O O Ge O O O O O O V O V V O O O O O O V", "tags": "010000111110011101010010010000100010011011011011111011111011000100110000112111222221222122211122112221212111111212222112121212211211222112112121111111111111111111111111111", "positions_angstrom": [[1.488, 1.186, 7.043], [3.63, 1.54, 9.9], [5.208, 3.607, 6.387], [2.001, 6.512, 8.608], [0.108, 1.765, 7.737], [2.524, 10.424, 6.817], [0.098, 0.74, 12.042], [7.225, 3.976, 11.418], [4.125, 3.292, 11.91], [3.537, 0.7, 12.335], [4.368, 6.291, 12.383], [10.142, 4.735, 8.037], [2.964, 9.984, 8.336], [8.506, 7.51, 10.17], [4.553, 9.637, 10.416], [7.672, 2.517, 11.97], [0.076, 7.246, 5.243], [6.352, 1.844, 14.183], [6.92, 10.474, 6.255], [6.087, 0.309, 12.084], [5.449, 0.636, 6.589], [6.545, 5.991, 6.528], [4.594, 4.848, 11.748], [3.738, 6.014, 6.252], [5.057, 3.62, 8.003], [6.813, 3.866, 9.881], [7.717, 6.801, 5.773], [5.443, 2.107, 5.91], [2.614, 6.814, 5.419], [1.752, 9.341, 5.885], [2.27, 7.106, 10.065], [5.653, 4.68, 9.066], [9.348, 0.839, 7.228], [1.266, 7.563, 7.612], [8.498, 10.466, 10.68], [9.539, 5.99, 7.217], [3.376, 6.123, 7.837], [2.169, 7.595, 12.682], [1.469, 3.86, 12.52], [9.103, 8.836, 6.358], [4.657, 10.077, 11.989], [0.038, 1.572, 9.392], [10.342, 3.314, 7.257], [8.299, 0.301, 13.445], [3.708, 7.447, 13.269], [9.23, 7.217, 6.172], [3.279, 2.012, 11.415], [7.115, 1.241, 12.864], [4.598, 5.18, 10.146], [9.279, 4.924, 9.432], [10.096, 0.44, 10.525], [4.172, 0.146, 9.214], [1.659, 6.636, 11.488], [10.434, 4.181, 12.333], [2.225, 5.126, 11.788], [0.051, 6.606, 11.318], [9.21, 6.073, 10.592], [7.96, 9.428, 8.452], [9.338, 2.661, 14.113], [10.417, 9.451, 9.818], [6.523, 4.466, 5.961], [3.907, 4.44, 5.824], [3.986, 0.092, 6.07], [8.787, 9.084, 9.795], [1.427, 7.761, 5.995], [8.323, 10.082, 7.026], [4.502, 8.834, 12.98], [2.309, 4.991, 16.711], [5.176, 6.732, 6.062], [1.083, 5.178, 8.648], [6.45, 5.825, 8.179], [5.37, 0.556, 8.209], [5.569, 4.995, 19.324], [8.407, 4.815, 17.077], [7.178, 4.771, 22.911], [2.138, 7.789, 16.641], [6.985, 2.118, 20.534], [1.404, 10.2, 17.133], [7.179, 8.552, 24.29], [0.183, 7.306, 22.709], [3.678, 4.777, 22.921], [5.429, 5.888, 23.195], [3.677, 8.555, 24.296], [8.777, 8.413, 20.565], [5.429, 0.644, 23.203], [0.178, 4.776, 22.921], [8.928, 2.006, 24.683], [2.444, 0.541, 21.057], [1.927, 2.011, 24.69], [3.678, 3.307, 24.314], [5.429, 2.008, 24.681], [0.114, 7.409, 20.569], [6.873, 7.56, 20.536], [1.465, 5.671, 20.933], [1.929, 9.704, 24.727], [1.928, 4.456, 24.734], [3.664, 3.487, 18.592], [7.286, 9.12, 18.574], [8.925, 4.452, 24.732], [0.181, 10.03, 22.911], [3.671, 2.058, 22.728], [5.27, 2.152, 16.65], [1.927, 7.261, 24.674], [1.961, 3.31, 20.486], [7.177, 2.054, 22.725], [3.795, 5.987, 18.7], [3.873, 0.958, 18.782], [5.316, 8.664, 20.617], [7.46, 5.341, 14.684], [9.153, 4.543, 13.804], [5.68, 5.949, 21.071], [3.666, 7.306, 22.71], [3.761, 6.571, 16.697], [0.18, 8.554, 24.295], [5.43, 9.699, 24.722], [1.928, 0.649, 23.208], [7.178, 10.026, 22.904], [0.237, 2.986, 16.424], [3.009, 8.894, 18.86], [3.677, 10.031, 22.911], [8.917, 10.196, 19.433], [0.178, 3.306, 24.315], [3.646, 2.154, 20.636], [8.93, 7.256, 24.662], [0.009, 3.952, 20.968], [8.928, 5.887, 23.194], [1.928, 5.894, 23.199], [3.428, 9.235, 20.893], [8.676, 0.61, 21.108], [5.432, 4.453, 24.733], [8.926, 2.998, 20.35], [7.654, 1.212, 18.836], [5.427, 7.259, 24.661], [0.18, 2.058, 22.728], [7.178, 3.304, 24.311], [1.082, 6.848, 18.76], [9.321, 5.743, 21.076], [8.927, 9.697, 24.72], [0.106, 4.191, 18.876], [8.876, 3.086, 18.244], [8.93, 0.643, 23.204], [5.363, 0.879, 21.092], [7.177, 7.3, 22.707], [2.016, 4.979, 19.066], [1.789, 2.559, 11.614], [7.002, 3.605, 18.894], [6.627, 1.448, 15.87], [-0.028, 5.337, 14.957], [1.177, 4.228, 15.612], [6.082, 4.565, 12.34], [7.234, 5.724, 16.329], [8.31, 5.23, 11.708], [3.851, 6.97, 14.768], [9.856, 1.072, 13.623], [2.416, 1.918, 16.625], [7.589, 7.514, 16.285], [7.958, 2.216, 16.387], [5.594, 5.343, 16.724], [6.818, 6.479, 18.844], [0.228, 0.502, 15.007], [1.602, 8.505, 18.097], [10.015, 1.16, 17.966], [0.682, 1.105, 16.654], [6.629, 8.712, 17.079], [0.113, 9.111, 18.964], [1.758, 8.351, 21.11], [5.05, 8.208, 17.126], [5.282, 3.377, 20.671], [6.705, 10.221, 16.113], [1.945, 3.678, 14.08], [3.785, 2.097, 17.602]]}, "run_times": ["melt and quench of 2 cells with the learned potential PET-MAD, 64 runs (171 atoms): 2,425 to 5,981 s each on 4 vCPUs (AMD EPYC, Intel Xeon).", "r²SCAN relaxation, 128 runs (171 atoms): 120 to 1,253 s each on 16 vCPUs (AMD EPYC, Intel Xeon).", "HSE06 single point, 4 runs (171 atoms): 640 to 1,909 s each on 16 vCPUs (AMD EPYC, Intel Xeon)."]}